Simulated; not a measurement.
{"formula": "SrGdCuTe3", "space_group": "Cmcm", "property": "Mössbauer parameters", "of": {"nucleus": "155Gd"}, "method": {"name": "r²SCAN+rVV10", "program": "dft", "known_error": "In our tests its isomer shifts missed 17 measured ones by 0.02 mm/s on average, of a range of 0.7."}, "notes": ["The parameters are for atoms at rest. Velocities are for the γ ray of 86.5 keV. The coupling is eQVzz, for the ground level's tabulated quadrupole moment Q of +1270 mb (Stone, IAEA, INDC(NDS)-0833, 2021).", "The isomer shift is against a source in SmPd₃, from the density at the nucleus by a straight line that is fitted to the measured shifts of 17 sites. Thirteen of those sites are in closely related silicides, and none is in an oxide. In our tests on three metals, Vzz was 0.4 to 1.6 times the measured one.", "Spin–orbit coupling is left out, which can move the gradients at and beside Gd and Te. In our tests it moved some heavy elements' by next to nothing, and Bi's in Bi₂Se₃ by over half.", "The gradients are those of the magnetic state, whose order, uneven filling of the orbitals or slight distortion can give a site a gradient or an asymmetry that the structure's symmetry forbids.", "The remaining notes are on the crystal's structure and ground state.", "Without spin–orbit coupling, a narrow gap in r²SCAN+rVV10 of a compound of Sb, Te, Hg or Tl can be too wide as well as too narrow.", "With spin–orbit coupling a gap in r²SCAN+rVV10 is usually too narrow, so it needn't be nearer the real one than the gap without.", "r²SCAN+rVV10 can choose the wrong magnetic order, or give one to a crystal that really has none."], "caution": "The crystal's structure or ground state is in some doubt; see the notes after the results.", "values": {"sites": {"Gd": {"isomer_shift_mm_per_s": 0.57, "quadrupole_coupling_mm_per_s": -0.47, "Vzz_1e21_V_per_m2": -1.07, "asymmetry": 0.48, "Vzz_axis": "at 38° to its shortest bond (to Te)"}}}, "structure": {"cell": {"a": 4.342, "b": 14.437, "c": 11.381}, "sites": [["Sr", "4c", 0, 0.2465, 0.25], ["Gd", "4a", 0, 0, 0], ["Cu", "4c", 0, 0.5293, 0.25], ["Te", "4c", 0, 0.9213, 0.25], ["Te", "8f", 0, 0.3582, 0.5681]], "relaxed_in": "r²SCAN+rVV10", "starting_structure": "a calculated one from the Alexandria database"}, "ground_state": {"method": "r²SCAN+rVV10", "program": "dft", "energy_above_hull_meV_per_atom": 0, "magnetic_order": "antiferromagnetic", "kind_of_order_is_decided_in_this_method": false}, "notes_on_the_results": {"notes": ["No hyperfine field is given, since in our tests at Eu and Gd its contact part was 3 to 8 times the whole measured field.", "The remaining notes are on the crystal's structure and ground state.", "The magnetic order is undecided, since the lowest states are too close to rank with confidence.", "The gap depends on the order: in r²SCAN+rVV10 and on the same k-points, another state, with a net moment of 7.0 μB per formula unit, has a gap that is 0.24 eV narrower."]}, "run_times": {"this_property": ["r²SCAN+rVV10 single point with electric field gradients (12 atoms, 120 k-points, spin-polarised): 47 s on 16 vCPUs (AMD EPYC)."]}}